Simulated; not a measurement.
{"formula": "AlWO4", "space_group": "C2/m", "property": "phonon spectrum", "method": {"name": "harmonic phonons by finite displacements in r²SCAN+U", "program": "The DFT code for the forces and phonopy 4.13 for the interpolation, with our own scripts for the force constants and sums", "known_error": "In our tests of r²SCAN on insulators without moments, the highest optical frequency at Γ, without any longitudinal shift, was typically 1.3% from the measured one (91 crystals) and the entropy at 298 K 1.2% (62), with nine in ten within about 6 and 4%, but one soft polar mode was 30% too low."}, "notes": ["The force constants are from frozen waves at 6 distinct wavevectors, on a superlattice that is at least 9 Å across.", "The LO–TO splitting is from Born charges and ε∞ found by perturbation theory with r²SCAN+U.", "The optical frequencies at Γ are without the shift of the longitudinal modes.", "On a superlattice under 10 Å across the displacements may be off by 5% or more, since it has few of the long waves on which they rest.", "The sums over the modes are given whether or not the crystal survives to each temperature, and leave out anharmonicity and thermal expansion.", "An instability between the calculated wavevectors could be missed, as could a weak one to a uniform strain.", "The Debye temperature is that of a Debye spectrum with the same mean frequency, and can lie far from the usual one, which rests on the sound waves.", "The dispersion's lines are in the reciprocal axes of the conventional cell, and run from Γ up to the wave that doubles the primitive cell. A point with * is interpolated, which is least sure for the lowest branches, and can make a real mode imaginary. At ζ = 0 the longitudinal modes have their shift for that direction. On a superlattice under 10 Å across, a low mode with * can be off by half or more, as one was in our test of HfVGe.", "Wavevectors q are in the reciprocal axes of the conventional cell.", "The values leave out spin–orbit coupling.", "The remaining notes are on the crystal's structure and ground state.", "In our tests on oxides, the gap in r²SCAN with a U missed measured ones by 0.5 eV on average, and was about as often too wide as too narrow."], "caution": "The crystal's structure or ground state is in some doubt; see the notes after the results.", "values": {"has_imaginary_modes": false, "highest_frequency_cm-1": 912, "optical_frequencies_at_gamma_cm-1": [158, 163, 163, 165, 256, 259, 289, 322, 324, 342, 348, 361, 411, 430, 434, 436, 455, 496, 498, 500, 523, 524, 529, 565, 570, 588, 632, 652, 702, 742, 768, 807, 895], "highest_longitudinal_frequency_at_gamma_cm-1": 900, "frequencies_at_zone_boundary_cm-1": {"q = (1, 0, 1/2)": [81, 90, 116, 158, 162, 221, 254, 291, 315, 316, 323, 328, 342, 351, 360, 386, 411, 430, 470, 487, 487, 495, 507, 526, 530, 531, 533, 566, 581, 655, 687, 703, 768, 814, 829, 889], "q = (0, 0, 1/2)": [82, 143, 156, 184, 190, 225, 232, 238, 264, 295, 310, 327, 351, 363, 370, 378, 381, 426, 439, 442, 467, 508, 525, 531, 538, 540, 569, 575, 586, 601, 670, 720, 765, 823, 888, 897], "q = (1, 0, 0)": [83, 144, 157, 182, 183, 233, 238, 279, 312, 322, 352, 357, 359, 362, 368, 377, 378, 428, 437, 462, 505, 511, 519, 521, 534, 545, 553, 585, 596, 604, 655, 724, 767, 807, 889, 899], "q = (1/2, 1/2, 0)": [123, 140, 142, 154, 188, 231, 243, 250, 296, 318, 326, 331, 344, 363, 391, 392, 407, 413, 441, 451, 481, 487, 498, 521, 522, 558, 562, 567, 620, 622, 652, 740, 768, 778, 860, 869], "q = (1/2, 1/2, 1/2)": [137, 146, 151, 159, 179, 231, 259, 265, 278, 294, 352, 355, 362, 366, 369, 371, 425, 426, 432, 439, 472, 491, 504, 527, 530, 539, 549, 580, 593, 598, 672, 683, 766, 832, 856, 859]}, "dispersion_cm-1": {"(ζ, 0, 0)": {"ζ = 0": [0, 0, 0, 158, 163, 163, 165, 256, 289, 314, 322, 339, 342, 357, 361, 411, 430, 436, 448, 496, 498, 500, 507, 524, 525, 529, 565, 570, 632, 645, 702, 742, 746, 768, 895, 900], "ζ = 1/2*": [64, 94, 127, 158, 173, 193, 199, 276, 300, 317, 340, 345, 359, 361, 364, 383, 389, 439, 463, 466, 484, 515, 516, 518, 537, 540, 540, 581, 618, 651, 654, 731, 759, 793, 893, 899], "ζ = 1": [83, 144, 157, 182, 183, 233, 238, 279, 312, 322, 352, 357, 359, 362, 368, 377, 378, 428, 437, 462, 505, 511, 519, 521, 534, 545, 553, 585, 596, 604, 655, 724, 767, 807, 889, 899]}, "(0, ζ, 0)": {"ζ = 0": [0, 0, 0, 158, 163, 163, 195, 256, 259, 289, 322, 324, 343, 348, 361, 411, 430, 434, 455, 484, 496, 498, 523, 524, 529, 556, 570, 588, 616, 632, 652, 742, 768, 772, 807, 895], "ζ = 1/2*": [114, 125, 163, 168, 176, 229, 234, 272, 277, 319, 333, 336, 357, 363, 382, 390, 400, 417, 417, 465, 490, 493, 494, 521, 524, 558, 571, 580, 613, 618, 646, 741, 745, 787, 859, 873], "ζ = 1": [83, 144, 157, 182, 183, 233, 238, 279, 312, 322, 352, 357, 359, 362, 368, 377, 378, 428, 437, 462, 505, 511, 519, 521, 534, 545, 553, 585, 596, 604, 655, 724, 767, 807, 889, 899]}, "(0, 0, ζ)": {"ζ = 0": [0, 0, 0, 158, 163, 163, 165, 256, 289, 319, 322, 328, 342, 361, 364, 411, 430, 436, 444, 496, 498, 500, 505, 524, 528, 529, 565, 570, 632, 645, 702, 742, 748, 768, 895, 897], "ζ = 1/4*": [65, 95, 125, 156, 178, 195, 197, 249, 287, 288, 316, 330, 358, 365, 366, 386, 398, 437, 452, 466, 480, 488, 510, 528, 546, 553, 564, 579, 612, 623, 661, 728, 760, 807, 891, 898], "ζ = 1/2": [82, 143, 156, 184, 190, 225, 232, 238, 264, 295, 310, 327, 351, 363, 370, 378, 381, 426, 439, 442, 467, 508, 525, 531, 538, 540, 569, 575, 586, 601, 670, 720, 765, 823, 888, 897]}}, "density_of_states": {"bin_width_cm-1": 50, "percent_of_modes": [0, 2, 5, 8, 4, 8, 8, 10, 9, 7, 12, 8, 4, 3, 3, 3, 3, 4, 0]}, "mean_frequency_cm-1": 445, "mean_frequency_by_element_cm-1": {"Al": 407, "W": 205, "O": 515}, "debye_temperature_of_the_mean_frequency_K": 854, "widest_gap_cm-1": 0, "zero_point_energy_meV_per_atom": 82.8, "vibrational_free_energy_meV_per_atom": {"50 K": 83, "100 K": 82, "200 K": 77, "298 K": 66, "600 K": -1, "1000 K": -144}, "vibrational_entropy_J_per_K_mol_atoms": {"50 K": 0.5, "100 K": 2.3, "200 K": 8.0, "298 K": 13.9, "600 K": 27.9, "1000 K": 39.8}, "isochoric_heat_capacity_J_per_K_mol_atoms": {"50 K": 1.3, "100 K": 4.7, "200 K": 12.3, "298 K": 17.0, "600 K": 22.4, "1000 K": 24.0}, "isochoric_specific_heat_at_298_K_J_per_g_K": 0.372, "mean_on_site_force_constant_N_per_m": {"Al": 287, "W": 645, "O": 284}, "rms_displacement_along_one_axis_at_298_K_Å": {"Al": 0.056, "W": 0.045, "O": 0.063}, "rms_displacement_along_one_axis_at_0_K_Å": {"Al": 0.042, "W": 0.024, "O": 0.049}, "rms_displacement_by_axis_at_298_K_Å": {"Al": {"a": 0.057, "b": 0.054, "c": 0.057}, "W": {"a": 0.045, "b": 0.045, "c": 0.045}, "O": {"a": 0.064, "b": 0.06, "c": 0.064}}}, "structure": {"cell": {"a": 9.114, "b": 5.726, "c": 4.562, "beta": 92.34}, "sites": [["Al", "4i", 0.2393, 0, 0.5108], ["W", "4g", 0, 0.2721, 0], ["O", "4i", 0.0973, 0, 0.8007], ["O", "4i", 0.385, 0, 0.2221], ["O", "8j", 0.1506, 0.2544, 0.3027]], "relaxed_in": "r²SCAN+U (U = 3 eV on W)", "starting_structure": "a measured one from the Crystallography Open Database"}, "ground_state": {"method": "r²SCAN+U", "program": "dft", "energy_above_hull_meV_per_atom": 0, "magnetic_order": "none"}, "notes_on_the_results": {"notes": ["The zone's boundary is listed only where a wave doubles the cell. The softest mode there has 95% of its kinetic energy on W, and moves the atoms mostly along b. W moves furthest.", "The spectrum has no gap wider than 6 cm⁻¹.", "The remaining notes are on the crystal's structure and ground state.", "Two compounds that might be among its lowest competing phases, W₈O₂₁ (from the Materials Project, space group Pbam, with 116 atoms in its primitive cell) and W₂₅O₇₃ (from the Materials Project, space group P2/c, with 196 atoms in its primitive cell), went uncalculated, so the energy above the hull may be too low."]}, "run_times": {"this_property": ["r²SCAN+U single point (12 atoms, 240 k-points): 19 s on 4 vCPUs (Intel Xeon).", "r²SCAN+U single point, 91 runs: from 7 s (12 atoms, 240 k-points) to 40 s (24 atoms, 120 k-points) on 16 vCPUs, summing to 28 min.", "r²SCAN+U DFPT permittivity and Born charges with their ground state (12 atoms, 120 k-points, 480-point k-mesh for the field's response in a reduced basis): 2.4 min on 16 vCPUs (AMD EPYC).", "phonopy, phonon spectrum and thermal properties from given force constants (12 atoms): 10 s on 4 vCPUs (Intel Xeon).", "phonopy, phonon density of states from given force constants (12 atoms): 4 s on 4 vCPUs (Intel Xeon).", "phonopy, phonon dispersion from given force constants (12 atoms): 1 s on 4 vCPUs (Intel Xeon).", "Together these used 8.1 vCPU-hours."]}}